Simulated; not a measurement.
{"formula": "La7ScAl8O24", "space_group": "Pm-3m", "property": "electronic permittivity and Born charges", "method": {"name": "HSE06 perturbation theory, with the ions held, on the structure from r²SCAN", "program": "dft", "known_error": "In our tests of HSE06 on 19 crystals without moments, the electronic permittivity was typically 2% from the measured one, and at worst 35% too low."}, "notes": ["The indices and the reflectance, at normal incidence, hold well below the gap and above the vibrations, and the polarisability is by Clausius and Mossotti's relation.", "Tensors have x along a and y in the plane of a and b, and a Born tensor is that of the atom at its site's listed position, with a row for each direction of the field. An element's sites are numbered in the structure's order.", "The remaining notes are on the crystal's structure and ground state.", "The gap in r²SCAN is typically 20 to 30% too narrow, by our tests."], "caution": "Some of these results are doubtful; see the notes after them.", "structure": {"cell": {"a": 7.533}, "sites": [["La", "1a", 0, 0, 0], ["La", "3c", 0, 0.5, 0.5], ["La", "3d", 0.5, 0, 0], ["Sc", "1b", 0.5, 0.5, 0.5], ["Al", "8g", 0.2524, 0.2524, 0.2524], ["O", "12i", 0, 0.2511, 0.2511], ["O", "12j", 0.5, 0.2544, 0.2544]], "relaxed_in": "r²SCAN", "starting_structure": "a calculated one from the Materials Project"}, "values": {"electronic_permittivity": 4.32, "refractive_index": 2.08, "principal_refractive_indices": [2.078, 2.078, 2.078], "birefringence": 0.0, "reflectance_below_the_gap": 0.123, "electronic_polarisability_Å3_per_formula_unit": 53.6, "electronic_permittivity_tensor": [[4.32, 0, 0], [0, 4.32, 0], [0, 0, 4.32]], "born_charges_e": [{"site": "La1", "mean": 4.43}, {"site": "La2", "mean": 4.38, "tensor": [[4.51, 0, 0], [0, 4.32, 0], [0, 0, 4.32]]}, {"site": "La3", "mean": 4.47, "tensor": [[4.43, 0, 0], [0, 4.49, 0], [0, 0, 4.49]]}, {"site": "Sc", "mean": 4.55}, {"site": "Al", "mean": 2.92, "tensor": [[2.92, 0.02, 0.02], [0.02, 2.92, 0.02], [0.02, 0.02, 2.92]]}, {"site": "O1", "mean": -2.48, "tensor": [[-2.49, 0, 0], [0, -2.47, 0], [0, 0, -2.47]]}, {"site": "O2", "mean": -2.43, "tensor": [[-2.41, 0, 0], [0, -2.44, 0.02], [0, 0.02, -2.44]]}]}, "ground_state": {"method": "r²SCAN", "program": "dft", "energy_above_hull_meV_per_atom": 65, "magnetic_order": "none"}, "notes_on_the_results": {"notes": ["The structure's stability wasn't tested in HSE06. In r²SCAN a vibration at Γ is imaginary, at 188i cm⁻¹."]}, "run_times": {"this_property": ["HSE06 single point (40 atoms, 2×2×2 k-mesh): 16 s on 16 vCPUs (Intel Xeon).", "HSE06 DFPT permittivity and Born charges with their ground state (40 atoms, 2×2×2 k-mesh, further k-points of its own for the field's response): 72 s on 16 vCPUs (Intel Xeon).", "Together these used 23 vCPU-minutes."]}}